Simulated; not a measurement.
{"formula": "Pd3Cu2As", "space_group": "Cmmm", "property": "relaxed structure and formation energy", "method": {"name": "r²SCAN", "program": "dft", "known_error": "On alloys and other crystals with few anions or none in our tests, it missed measured formation enthalpies by 0.05 eV per atom and volumes by 1.5% on average. Its competing phases and elements may have used any of our builds. Put on one zero, their energies agreed within 0.13 meV per atom in nine of ten, but about one magnetic run in fifty ended in another state."}, "notes": ["A learned potential took the relaxation's first steps, and DFT finished it. No distortion of lower symmetry was looked for, except any that an order of spins or orbitals brings, so the crystal may be unstable against one.", "The hull is built from a list of measured and predicted phases of these elements, in the same method. Most of those were relaxed by a learned potential and then loosely by DFT, which in a few left the potential's cell as it was.", "In our tests the cohesive energies of 22 transition metals missed by 0.4 eV per atom on average, and a compound carries its elements' errors in proportion.", "The states at the Fermi level are averaged over about 0.1 eV.", "A label such as Pd1 counts that element's sites, in the structure's order.", "The formation energy is relative to fcc Pd (ferromagnetic in r²SCAN, unlike the real metal; the moments lower that metal by about 10 meV per Pd atom), fcc Cu and black As (not its usual form).", "Our list of phases has no other structure of this formula, so none was compared."], "values": {"formation_energy_eV_per_atom": -0.178, "energy_above_hull_meV_per_atom": 76, "cohesive_energy_eV_per_atom": 4.0, "band_gap_eV": 0.0, "states_at_fermi_level_per_eV_per_atom": 0.44, "unenhanced_sommerfeld_coefficient_mJ_per_K2_per_mol_of_atoms": 1.04, "density_g_per_cm3": 10.29, "volume_Å3_per_atom": 14.02, "magnetic_order": "none", "dimensions_of_bonding": 3, "is_polar": false, "nearest_neighbours_Å": {"Pd–As": 2.53, "Pd–Cu": 2.61}, "neighbours": {"Pd1": "2 As at 2.53 Å, 6 Cu (2 at 2.61, 2 at 2.63 and 2 at 2.66 Å) and 2 Pd at 2.80 and 2.86 Å", "Pd2": "5 Cu (2 at 2.62, 2 at 2.65 and 1 at 2.66 Å), 3 As (2 at 2.62 and 1 at 2.80 Å) and 2 Pd at 2.83 Å", "Cu1": "8 Pd (4 at 2.61 and 4 at 2.65 Å) and 2 Cu at 2.83 Å", "Cu2": "8 Pd (4 at 2.63 and 4 at 2.65 Å), 2 Cu at 2.83 Å and 4 As at 3.03 Å", "Cu3": "8 Pd (4 at 2.62 and 4 at 2.66 Å) and 2 As at 2.83 Å", "As": "8 Pd (2 at 2.53, 4 at 2.62 and 2 at 2.80 Å) and 4 Cu (2 at 2.83 and 2 at 3.03 Å) [distorted AsPd₈Cu₄ anticuboctahedron]"}, "lowest_mixture_of_other_formulas": [{"formula": "Pd7As3", "space_group": "R-3", "share_of_atoms": 0.556, "formation_energy_eV_per_atom": -0.376, "structure_is_by_analogy": true}, {"formula": "PdCu3", "space_group": "P4/mmm", "share_of_atoms": 0.444, "formation_energy_eV_per_atom": -0.102, "structure_is_from": "the Materials Project"}], "energy_above_that_mixture_meV_per_atom": 76}, "structure": {"cell": {"a": 4.406, "b": 13.501, "c": 5.656}, "sites": [["Pd", "4k", 0, 0, 0.2476], ["Pd", "8n", 0, 0.3338, 0.2499], ["Cu", "2b", 0.5, 0, 0], ["Cu", "2c", 0.5, 0, 0.5], ["Cu", "4i", 0, 0.1671, 0], ["As", "4j", 0, 0.1544, 0.5]], "relaxed_in": "r²SCAN", "before_relaxation": {"source": "a calculated one from the Alexandria database", "space_group": "Cmmm", "cell": {"a": 4.473, "b": 13.573, "c": 5.722}, "sites": [["Pd", "4k", 0, 0, 0.2487], ["Pd", "8n", 0, 0.3332, 0.2502], ["Cu", "2b", 0.5, 0, 0], ["Cu", "2c", 0.5, 0, 0.5], ["Cu", "4i", 0, 0.1662, 0], ["As", "4j", 0, 0.157, 0.5]]}}, "notes_on_the_results": {"notes": ["Through its 2 As, Pd1 shares edges with 1 Pd and 2 Cu, and corners with 12 Pd (Pd–As–Pd 75 to 176°) and 4 Cu. Through its 3 As, Pd2 shares a face with 1 Pd, edges with 4 Pd and 1 Cu, and corners with 10 Pd (Pd–As–Pd 75 to 176°) and 10 Cu. Through its 4 As, Cu2 shares edges with 8 Pd and 2 Cu, and corners with 16 Pd and 8 Cu (Cu–As–Cu 92°). Through its 2 As, Cu3 shares corners with 16 Pd and 6 Cu (Cu–As–Cu 92 to 173°).", "No lower state came from starting with parallel spins."]}, "run_times": {"relaxation_and_ground_state": ["The learned potential PET-MAD, first guess at the structure, which DFT may not use (12 atoms): 12 s on 4 vCPUs (Intel Xeon).", "r²SCAN single point, 5 runs (12 atoms): from 25 s (200 k-points, light settings) to 85 s (540 k-points) on 4 vCPUs (Intel Xeon), summing to 4.1 min.", "r²SCAN relaxation (12 atoms, 216 k-points, 6 steps): 15 s on 16 vCPUs (Intel Xeon).", "r²SCAN single point with band energies (12 atoms, 270 k-points, bands at 238 k-points): 45 s on 16 vCPUs (Intel Xeon).", "Together these used 33 vCPU-minutes."]}}